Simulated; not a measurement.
{"reaction": "GeMeCl3 → GeMeCl2 + Cl", "what": "Loss of Cl from trichloro(methyl)germane as a radical, in the gas", "ligands": {"Me": "methyl"}, "about": "Each species is calculated as one uncharged molecule in vacuum, in its lowest form found, whatever its form in a real solid, liquid or vapour. Molecules are chosen to fill series, and some have never been made.", "series": ["Loss of Cl from MMeCl3 as a radical, in the gas", "Loss of X from GeMeX3 as a radical, in the gas", "Loss of Cl from GeCl3Z as a radical, in the gas", "Loss of Cl from GeClₙMe₄₋ₙ as a radical, in the gas"], "method": {"program": "The DFT code, in Gaussian basis sets, with all electrons and scalar relativity (X2C).", "structures": "Shapes, conformers and spins were searched with the learned potential OrbMol-v2. The lowest few of each spin were then relaxed in PBE0-D3(BJ), which also gave the harmonic vibrations. That used x2c-TZVPPall on C and H, and the energies' basis on other atoms.", "energies": "Single points on those structures, each with a search for lower electronic states, in x2c-TZVPPall (quadruple zeta from K on) with added diffuse functions, and with no counterpoise correction. Open shells are unrestricted, and so is a singlet where that lowers it. Each species has the spin that is lowest in ωB97M-V, which is the main method. ωB97M(2) is a double hybrid.", "CCSD(T)": "On restricted Hartree–Fock orbitals, in x2c-TZVPPall, plus MP2's change on going to x2c-QZVPPall with added diffuse functions. Hf to Hg instead have cc-pwCVTZ-PP and cc-pwCVQZ-PP, with core potentials. The valence is correlated, with any shells just under it, and the rest is frozen. It isn't extrapolated to a complete basis.", "thermal_terms": "An ideal gas at 1 bar, of rigid rotors with PBE0-D3(BJ)'s unscaled harmonic vibrations. The entropy of modes under about 100 cm⁻¹ is damped by Grimme's formula. Only one conformer counts, so entropies and free energies of floppy molecules are rough. All the methods share these terms, and the spin–orbit shift.", "charges_and_bond_orders": "Intrinsic charges and spin populations come from the DFT code's own form of intrinsic atomic orbitals, and bond orders are Wiberg–Mayer indices in similar orbitals.", "spin_orbit_coupling": "Only degenerate radicals' first-order lowering is counted, from their PBE0 orbitals, or for a free atom from the DFT code's built-in PBE atom."}, "check_against_measurements": "On 36 measured main-group bond enthalpies (nearly all to H, halogens or alkyls, and none of them to Ga or In), ωB97M-V is off by a mean of 10 kJ/mol (3.1%), and passes the marks that were set beforehand. Its changes between like molecules are 18% off, and 40 of the 40 clear ones have the right sign. The other methods' mean errors are PBE0-D3(BJ) 4.7% on 39, r²SCAN-D4 5.4% on 39, ωB97M(2) 3.3%, CCSD(T) 3.3% on 38. Cases that the two ωB97M functionals were probably fitted to don't count for those.", "check_of_the_search": "Of 139 random reactions that were searched again, with 2.5 times the effort and other random starts, 0 of 263 species and 2 of 32 saddles came out over 4 kJ/mol lower. The largest fall in a barrier was 41 kJ/mol (13%). The reaction enthalpies moved by a mean of 0.1 kJ/mol (0.04%). That leaves out 1 whose repeat hadn't ended.", "products_less_reactants": {"enthalpy_at_298_K_kJ_per_mol": {"ωB97M-V": 391.0, "PBE0-D3(BJ)": 387.0, "r²SCAN-D4": 384.4, "ωB97M(2)": 396.9, "CCSD(T)": 392.6}, "agreement": "The 5 values agree on its sign. They span 12 kJ/mol, or 3% of ωB97M-V's.", "its_parts_kJ_per_mol": {"ωB97M-V electronic energy": 398.3, "spin–orbit shift": -3.7, "PBE0-D3(BJ) zero-point energy": -6.2, "heating to 298 K": 2.6}, "PBE0-D3(BJ)_entropy_at_298_K_J_per_mol_K": 149, "ωB97M-V_Gibbs_energy_at_1_bar_kJ_per_mol": {"298 K": 347, "500 K": 316, "700 K": 286}, "D3(BJ)_dispersion's_part_of_PBE0's_value_kJ_per_mol": 6.9}, "the_broken_bond_in_PBE0-D3(BJ)": {"ligand": "Cl", "distances_Å": {"Ge–Cl": 2.133}, "bond_order": 0.88, "relaxed_force_constant_N_per_m": 255, "ligand's_intrinsic_charge_e": -0.3, "ligand's_Bader_charge_e": -0.54, "electronic_energy_to_part_the_unrelaxed_fragments_kJ_per_mol": 398, "their_relaxation_afterwards_kJ_per_mol": {"the rest": -4, "the ligand": 0}}, "ceilings_on_the_rate": {"method": "A rough ceiling, as no path was searched: the equilibrium constant, times the rate at which the two products would rejoin if every collision of hard spheres 5 Å across did so, and at most kT/h. A barrier to rejoining, a change of spin or the need to line up makes the real rate lower, perhaps by powers of ten. It's the forward rate alone, in the high-pressure limit, so a small molecule at a reactor's pressure can be far slower, and a surface far faster. The rates aren't checked against measurements, and an error of 10 kJ/mol changes one 8-fold at 300 °C. The methods share their entropies, whose error can be tenfold too, and isn't in the spread.", "200 °C": {"log10_of_the_rate_per_s": {"ωB97M-V": -25.5, "PBE0-D3(BJ)": -25.1, "r²SCAN-D4": -24.8, "ωB97M(2)": -26.2, "CCSD(T)": -25.7}, "spread_across_methods_in_powers_of_ten": 1.4, "in_ωB97M-V": {"set_by": "the products' parting", "ΔH_kJ_per_mol": 391, "log10_of_the_prefactor_of_exp(−ΔH/RT)_per_s": 17.7}}, "300 °C": {"log10_of_the_rate_per_s": {"ωB97M-V": -18.0, "PBE0-D3(BJ)": -17.6, "r²SCAN-D4": -17.4, "ωB97M(2)": -18.5, "CCSD(T)": -18.1}, "spread_across_methods_in_powers_of_ten": 1.1, "in_ωB97M-V": {"set_by": "the products' parting", "ΔH_kJ_per_mol": 391, "log10_of_the_prefactor_of_exp(−ΔH/RT)_per_s": 17.7}}, "400 °C": {"log10_of_the_rate_per_s": {"ωB97M-V": -12.7, "PBE0-D3(BJ)": -12.4, "r²SCAN-D4": -12.2, "ωB97M(2)": -13.2, "CCSD(T)": -12.9}, "spread_across_methods_in_powers_of_ten": 1.0, "in_ωB97M-V": {"set_by": "the products' parting", "ΔH_kJ_per_mol": 391, "log10_of_the_prefactor_of_exp(−ΔH/RT)_per_s": 17.6}}}, "species": [{"species": "GeMeCl3", "name": "trichloro(methyl)germane", "formula": "CH3Cl3Ge", "spin": "singlet", "starts_relaxed": {"by the learned potential": 16, "by DFT, until clearly higher": 3}, "in_PBE0-D3(BJ)": {"bonds_to_the_centre": [{"ligand": "Me", "count": 1, "distances_Å": {"Ge–C": 1.919}, "bond_order": 0.9, "relaxed_force_constant_N_per_m": 278, "ligand's_intrinsic_charge_e": -0.16}, {"ligand": "Cl", "count": 3, "distances_Å": {"Ge–Cl": 2.133}, "bond_order": 0.88, "relaxed_force_constant_N_per_m": 255, "ligand's_intrinsic_charge_e": -0.3}], "angles_degrees": {"C–Ge–Cl": [111], "Cl–Ge–Cl": [107]}, "centre's_charge_e": {"intrinsic": 1.06, "Bader": 1.87}, "dipole_moment_D": 2.72, "highest_filled_level_eV": -9.16, "orbital_gap_eV": 7.76, "zero_point_energy_kJ_per_mol": 108.0, "entropy_at_298_K_J_per_mol_K": 368, "strongest_harmonic_infrared_bands_[cm⁻¹,km/mol]": [[172, 18], [402, 18], [434, 170], [629, 18], [832, 62]], "atoms_Å": "Ge 0.000 0.000 0.000; C -0.622 1.447 1.095; H -1.286 1.047 1.859; H 0.238 1.928 1.559; H -1.155 2.157 0.466; Cl -1.620 -1.010 -0.951; Cl 1.067 -1.446 1.150; Cl 1.311 0.691 -1.535"}}, {"species": "GeMeCl2", "name": "dichloro(methyl)germanium", "formula": "CH3Cl2Ge", "spin": "doublet", "⟨S²⟩_in_ωB97M-V": 0.753, "starts_relaxed": {"by the learned potential": 24, "by DFT, until clearly higher": 3}, "in_PBE0-D3(BJ)": {"bonds_to_the_centre": [{"ligand": "Me", "count": 1, "distances_Å": {"Ge–C": 1.959}, "bond_order": 0.93, "relaxed_force_constant_N_per_m": 218, "ligand's_intrinsic_charge_e": -0.16}, {"ligand": "Cl", "count": 2, "distances_Å": {"Ge–Cl": 2.164}, "bond_order": 0.94, "relaxed_force_constant_N_per_m": 223, "ligand's_intrinsic_charge_e": -0.31}], "angles_degrees": {"C–Ge–Cl": [108], "Cl–Ge–Cl": [107]}, "centre's_charge_e": {"intrinsic": 0.77, "Bader": 1.34}, "centre's_intrinsic_spin_population": 0.66, "dipole_moment_D": 2.81, "highest_filled_level_eV": -6.79, "orbital_gap_eV": 3.09, "zero_point_energy_kJ_per_mol": 101.8, "entropy_at_298_K_J_per_mol_K": 352, "strongest_harmonic_infrared_bands_[cm⁻¹,km/mol]": [[388, 33], [404, 96], [563, 16], [802, 20], [1437, 12]], "atoms_Å": "Ge 0.000 0.000 0.000; C -1.048 0.716 1.492; H -1.529 -0.108 2.016; H -1.789 1.412 1.104; H -0.348 1.230 2.151; Cl 1.001 1.662 -0.958; Cl 1.539 -1.277 0.829"}}, {"species": "Cl", "name": "chlorine atom", "formula": "Cl", "smiles": "[Cl]", "spin": "doublet", "⟨S²⟩_in_ωB97M-V": 0.752}], "run_times": ["search over shapes, conformers and spins, with the learned potential OrbMol-v2, 2 runs (7 to 8 atoms): 20 to 36 s each on 4 vCPUs (AMD EPYC).", "PBE0-D3(BJ) relaxations and vibrations, in the DFT code, 3 runs (1 to 8 atoms): 5 to 403 s each on 4 vCPUs (AMD EPYC, Intel Xeon).", "single points in four functionals, with PBE0's charges and bond orders, in the DFT code, 3 runs (1 to 8 atoms): 7 to 77 s each on 4 vCPUs (AMD EPYC, Intel Xeon).", "CCSD(T) in a triple-zeta basis, and MP2 in a quadruple-zeta one, in the DFT code (8 atoms): 44 s on 16 vCPUs (AMD EPYC).", "CCSD(T) in a triple-zeta basis, and MP2 in a quadruple-zeta one, in the DFT code (7 atoms): 98 s on 8 vCPUs (AMD EPYC).", "CCSD(T) in a triple-zeta basis, and MP2 in a quadruple-zeta one, in the DFT code (1 atoms): 4 s on 4 vCPUs (AMD EPYC).", "PBE0-D3(BJ) single points of the two unrelaxed fragments, in the DFT code (7 atoms): 8 s on 4 vCPUs (AMD EPYC)."]}